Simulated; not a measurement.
{"formula": "C14H16Ag2F6N6O8S2", "space_group": "C2/m", "property": "surface energy and band edges", "of": {"face": "(2 0 -1)", "termination": "F, with C at 1.29 Å, 2 F at 1.51 Å, 2 O at 2.01 Å, S at 2.38 Å, 2 H at 2.93 Å, OH at 3.51 Å, O at 3.71 Å, H at 4.01 Å, 2 H at 4.17 Å, CH2 at 4.52 Å and 3 C at 4.82 Å beneath it as cut"}, "method": {"name": "r²SCAN+rVV10 on a slab, with HSE06 for the band edges that are marked so", "program": "dft", "known_error": "In our tests on ten faces, ionisation energies were on average 0.4 eV off in HSE06 and 0.8 in r²SCAN, and up to 1.1 and 1.7 too low (MgO), and seven faces' affinities 0.3 and 0.4 eV off on average, and up to 0.9 and 1.2; the surface energy is untested."}, "notes": ["The band edges are the crystal's own, and leave out the face's states in the gap.", "Layers, chains or molecules can stay where the learned potential left them, with forces under the limit, so the outer atoms' moves are unsure.", "The cut isn't flat, but goes round some atoms.", "The cut breaks no bond between nearest neighbours.", "The slab is bare and stoichiometric. A learned potential (PET-OMat) chose its cut and starting positions, from which r²SCAN+rVV10 relaxed it, with its middle held. A reconstruction may have been missed.", "The remaining notes are on the crystal's structure and ground state.", "r²SCAN+rVV10 puts Cu's and Ag's filled d levels too high, so such a compound's gap is typically 0.6 to 1.1 eV too narrow, and can close."], "structure": {"cell": {"a": 18.407, "b": 7.132, "c": 8.982, "beta": 99.8}, "sites": [["Ag", "4i", 0.173, 0, 0.3019], ["C", "4i", -0.0031, 0, 0.8507], ["C", "4i", 0.0639, 0, 0.9485], ["C", "4i", 0.3668, 0, 0.0829], ["C", "8j", 0.1167, 0.403, 0.3247], ["C", "8j", 0.242, 0.4028, 0.3416], ["O", "4i", 0.0853, 0, 0.5062], ["O", "4i", 0.3207, 0, 0.3401], ["O", "8j", 0.0657, 0.3283, 0.6777], ["N", "4i", 0.067, 0, 0.0978], ["N", "8j", 0.1793, 0.3057, 0.3314], ["H", "4i", -0.0063, 0, 0.729], ["H", "4i", 0.1156, 0, 0.906], ["H", "8j", 0.0655, 0.326, 0.3191], ["H", "8j", 0.0744, 0.1092, 0.5633], ["H", "8j", 0.2073, 0.1764, 0.6505], ["S", "4i", 0.3918, 0, 0.2907], ["F", "4i", 0.4273, 0, 0.019], ["F", "8j", 0.1734, 0.3482, 0.965]], "relaxed_in": "r²SCAN+rVV10", "starting_structure": "a measured one from the Crystallography Open Database", "slab": {"atoms": 162, "thickness_A": 20.9, "surface_cell": {"a": 7.13, "b": 12.25, "gamma": 73.1}}}, "values": {"surface_energy_J_per_m2": 0.17, "ionisation_energy_eV": 5.93, "electron_affinity_eV": 4.21, "ionisation_energy_hse06_eV": 6.72, "electron_affinity_hse06_eV": 3.84, "gap_at_face_eV": 1.61, "empty_surface_states_below_conduction_bottom_eV": 0.1, "tensile_surface_stress_averaged_over_directions_N_per_m": -0.1, "outer_atoms_move_out_from_slab_middle_A": {"F": -0.29}}, "ground_state": {"method": "r²SCAN+rVV10", "program": "dft", "energy_above_hull_meV_per_atom": 299, "magnetic_order": "none"}, "notes_on_the_results": {"notes": ["The remaining notes are on the crystal's structure and ground state.", "Its volume ends 8% smaller than in the measured structure from which it began. The calculation leaves out thermal and zero-point expansion."]}, "run_times": {"this_property": ["The learned potential PET-OMat, first guess at the structure, which DFT may not use (54 atoms): 45 s on 4 vCPUs (AMD EPYC).", "The learned potential PET-OMat, screening and relaxations of candidate slabs, 4 runs: from 6.0 min (at most 128 atoms, 1 face) to 23 min (at most 200 atoms, 7 faces) on 16 vCPUs (AMD EPYC), summing to 51 min.", "r²SCAN+rVV10 relaxation in a fixed cell, 6 runs (cell with vacuum): from 41 s (108 atoms, 6 k-points, 10 steps) to 1.9 min (162 atoms, 9 k-points, 10 steps) on 16 vCPUs, summing to 8.2 min.", "r²SCAN+rVV10 single point, 12 runs: from 8 s (54 atoms, 3×3×3 k-mesh) to 45 s (162 atoms, 9 k-points, cell with vacuum) on 16 vCPUs, summing to 4.6 min.", "r²SCAN+rVV10 single point with band energies, 5 runs: from 8 s (54 atoms, 15 k-points, bands at 1 k-point) to 86 s (162 atoms, 9 k-points, bands at 15 k-points, cell with vacuum) on 16 vCPUs (AMD EPYC), summing to 4.1 min.", "HSE06 single point with band energies (54 atoms, 30 k-points, bands at 2 k-points): 40 s on 32 vCPUs (AMD EPYC).", "HSE06 single point, 3 runs (108 atoms, cell with vacuum): from 67 s to 91 s (both of those: 4 k-points) on 16 vCPUs (AMD EPYC), summing to 3.8 min.", "Together these used 19 vCPU-hours.", "These runs were for 3 cuts of its faces together."]}}